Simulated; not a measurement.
{"formula": "PbSe2", "space_group": "Pa-3", "property": "point defect", "of": {"defect": "As on Se's site"}, "method": {"name": "DD-RSH-CAM supercell at one k-point, with the atoms held where r²SCAN+rVV10 left them after a search in PBEsol, and corrected for its size", "program": "VASP 6.6.1, with our DFT code for the band gap and the permittivities, and pydefect 0.10.1 for the correction", "known_error": "Four deep acceptors' levels were 0.4 to 1.2 eV deeper than measured."}, "notes": ["Charges from +1 to −3 were calculated, in a supercell of 48 atoms whose images lie 12.4 Å apart. There, at one mean-value k-point, away from Γ, VASP relaxed 16 defect structures with PBEsol, and then, with r²SCAN+rVV10, the best at each charge that the defect held. A relaxation stops, often at its first step in the second functional, once it is predicted to gain under 4 meV more in the first or 8 meV in the second, and that gain is counted. One that runs out of steps may have up to 50 meV left. The size correction (after Kumagai and Oba) uses a static permittivity of 24.", "VASP then ran DD-RSH-CAM on four of the defect's structures and on the perfect cell, with the atoms held. Those are the states that were stable in r²SCAN or might become so, and the hybrid hasn't tested any other charge. The valence-band top is the perfect cell's highest level, moved by r²SCAN's step from its k-point to the true top, and the gap of 0.9 eV is DD-RSH-CAM's by our DFT code. These values leave out spin–orbit coupling, which narrows the ground state's gap by 0.44 eV. DD-RSH-CAM's share of exact exchange falls from 100% at short range to 9% at long range, which is the inverse of the crystal's electronic permittivity, and is half way between at 0.4 Å.", "Only the nearest neighbours are listed, so longer bonds may be left out.", "The remaining notes are on the crystal's structure and ground state.", "The ground state's two gaps alone don't show whether spin–orbit coupling has inverted the bands.", "Without spin–orbit coupling, the gap in r²SCAN+rVV10 of a compound of Pb, Bi or Po can be far wider than the real one, as it is in PbTe and Bi₂Te₃.", "With spin–orbit coupling a gap in r²SCAN+rVV10 is usually too narrow, unless the bands are inverted, so it needn't be nearer the real one than the gap without."], "caution": "Some of these results are doubtful; see the notes after them.", "values": {"host_band_gap_eV": 0.9}, "structure": {"cell": {"a": 7.179}, "sites": [["Pb", "4a", 0, 0, 0], ["Se", "8c", 0.4048, 0.4048, 0.4048]], "relaxed_in": "r²SCAN+rVV10", "starting_structure": "a calculated one from the Open Quantum Materials Database"}, "ground_state": {"method": "r²SCAN+rVV10", "program": "our DFT code", "energy_above_hull_meV_per_atom": 67, "magnetic_order": "none"}, "repeats": [{"of": "the study of a defect in DD-RSH-CAM", "report": ["Where the record gives no value, any figure that this repeat has for it isn't a value either.", "Our DFT code repeated one DD-RSH-CAM run for each charge that counts, on the structure that was picked from VASP's runs, with its own PAW files. Counting from the valence-band top, it has (0/−1) shallow, under 0.01 eV from the valence-band top by a hydrogen-like model; (−1/−2) shallow, about 0.025 eV from the valence-band top by a hydrogen-like model; (−2/−3) shallow, about 0.055 eV from the valence-band top by a hydrogen-like model, where VASP has (0/−1) shallow, under 0.01 eV from the valence-band top by a hydrogen-like model; (−1/−3) at 0.13 eV. VASP's values are in brackets. Any hydrogen-like estimate comes from our DFT code's own mass. The gap, the step from the supercell's k-point to the true valence-band top and the permittivity weren't repeated. Our DFT code's orbitals weren't examined, so VASP's runs decide which states count. A shallow level is a hydrogen-like estimate, and the search for a deeper state wasn't repeated.", "VASP finds no donor level, and the states that our DFT code repeated give none."], "run_times": {"this_calculation": ["Our DFT code, DD-RSH-CAM single point, 4 runs (48 atoms, 1 k-point): from 6.2 min to 17 min (spin-polarised, charged cell) on 16 vCPUs (AMD EPYC), summing to 38 min.", "pydefect, finite-size charge corrections, 3 runs: 2 to 3 s each on 4 vCPUs (AMD EPYC), summing to 8 s.", "Our DFT code, r²SCAN+rVV10 single point with band energies (12 atoms, 54 k-points, bands at 26 k-points): 20 s on 4 vCPUs (AMD EPYC).", "Together these used 10 vCPU-hours."]}}], "notes_on_the_results": {"notes": ["A carrier that is widely spread in r²SCAN isn't shown to be localised in the hybrid. In so small a cell its exchange with itself and the size correction then make its level too deep, so that isn't settled. In our tests such acceptors came out 0.15 to 0.35 eV deeper than measured.", "As the Fermi level rises through the gap, the defect's charge seems to go from 0 to −1, then −3. (0/−1) is shallow: no deeper state of its hole was found, and a hydrogen-like model with a calculated band mass of 0.27 free-electron masses binds it by under 0.01 eV. (−1/−3) isn't settled, and came out 0.13 eV above the valence-band top and 0.77 eV below the conduction-band bottom. It takes more than one electron at once, but there the charge −2 lies 0.08 eV higher by a hydrogen-like estimate, so near that a negative U isn't shown. No positive state was found to be stable in the gap.", "Counting from the valence-band top, the study from r²SCAN+rVV10's energies, in HSE06's gap of 0.9 eV, has (0/−1) shallow, under 0.01 eV from the valence-band top by a hydrogen-like model; (−1/−2) shallow, about 0.025 eV from the valence-band top by a hydrogen-like model; (−2/−3) shallow, about 0.055 eV from the valence-band top by a hydrogen-like model.", "At a charge of −1, it has 1 Se at 2.40 Å, where Se had 1 Se at 2.37 Å. At a charge of −3, it has 1 Se at 2.41 Å and 1 Pb at 2.82 Å, where Se had 1 Se at 2.37 Å, and lies 0.4 Å off the site, and one Se atom has moved 1.2 Å towards the defect's site.", "At a charge of −3 at least one starting structure didn't settle, or rearranged the whole cell, and is left out.", "The remaining notes are on the crystal's structure and ground state.", "Another structure of this formula, one from the Materials Project in space group I4/mcm, lies 37 meV per atom below the crystal."]}, "run_times": {"this_property": ["Our DFT code, r²SCAN DFPT permittivity and Born charges with their ground state (12 atoms, 54 k-points, 432-point k-mesh for the density and further k-points of its own for the field's response): 80 s on 16 vCPUs (AMD EPYC).", "Our DFT code, RPA@r²SCAN dielectric matrix at one q-point with its ground state (12 atoms, 4 k-points, 1,543 empty bands, 150 eV screening cutoff): 45 s on 16 vCPUs (AMD EPYC).", "Our DFT code, DD-RSH-CAM single point (12 atoms, 54 k-points): 61 s on 16 vCPUs (AMD EPYC).", "Our DFT code, DD-RSH-CAM's screened stand-in single point with band energies (12 atoms, 54 k-points, bands at 2 k-points): 68 s on 16 vCPUs (AMD EPYC).", "Our DFT code, r²SCAN single point, 2 runs (12 atoms): 8 s (32 k-points) and 10 s (108 k-points) on 4 vCPUs (AMD EPYC).", "Our DFT code, r²SCAN single point with band energies, 3 runs (12 atoms, 54 k-points): from 10 s (bands at 7 k-points) to 17 s (bands at 36 k-points) on 4 vCPUs (AMD EPYC), summing to 40 s.", "Our DFT code, HSE06 single point with band energies (12 atoms, 54 k-points, bands at 2 k-points): 82 s on 16 vCPUs (AMD EPYC).", "Our DFT code, r²SCAN single point with band energies (12 atoms, 54 k-points, bands at 4 k-points): 8 s on 4 vCPUs (AMD EPYC).", "Our DFT code, r²SCAN DFPT Γ-point phonons, permittivity and Born charges with their ground state (12 atoms, 54 k-points, 6×6×6 k-mesh for the density and further k-points of its own for the field's response): 64 s on 16 vCPUs (AMD EPYC).", "pydefect, finite-size charge corrections, 21 runs: 2 to 3 s each on 4 vCPUs, summing to 50 s.", "Its runs, timed or not, include those on the perfect crystal, and the semilocal search for the defect's structures."]}}